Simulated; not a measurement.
{"formula": "FeIrGa", "space_group": "P-62m", "property": "band gap", "method": {"name": "HSE06, without phonons or spin–orbit coupling", "program": "dft", "known_error": "In our tests HSE06 closed several narrow gaps, of up to 0.3 eV, and an optical one of 0.75 eV. A zero can also be false where the real crystal has a lower symmetry."}, "notes": ["The remaining notes are on the crystal's structure and ground state.", "r²SCAN puts the magnetic metals Cr, Fe and Co too low in energy beside many of their compounds, so one that has been made can seem unstable, most of all where that element is among its competing phases.", "r²SCAN can give a metal moments that are too large, or that the real one lacks, and can choose the wrong order."], "values": {"band_gap_eV": 0.0}, "structure": {"cell": {"a": 7.158, "c": 2.84}, "sites": [["Fe", "3f", 0.3751, 0, 0], ["Ir", "1a", 0, 0, 0], ["Ir", "2d", "1/3", "2/3", 0.5], ["Ga", "3g", 0.7049, 0, 0.5]], "relaxed_in": "r²SCAN", "starting_structure": "a calculated one from the Alexandria database"}, "ground_state": {"method": "r²SCAN", "program": "dft", "energy_above_hull_meV_per_atom": 83, "band_gap_eV": 0.0, "band_gap_with_spin_orbit_eV": 0.0, "magnetic_order": "ferromagnetic"}, "notes_on_the_results": {"notes": ["Neither spin has a gap at the Fermi level in HSE06."]}, "run_times": {"this_property": ["HSE06 single point with band energies (9 atoms, 160 k-points, bands at 10 k-points, spin-polarised): 2.5 min on 16 vCPUs (Intel Xeon).", "HSE06 single point (9 atoms, 160 k-points, spin-polarised): 59 s on 16 vCPUs (AMD EPYC).", "Together these used 55 vCPU-minutes."]}}